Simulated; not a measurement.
{"material": "amorphous SiO₂/largely crystalline HfO₂ with an oxide layer of 75% Ce and 25% Ac", "family": "dipole layers between amorphous silica and largely crystalline hafnia", "design": {"dopant": "Ac", "codopant": "Ce", "share": 75}, "added_cations_1e14_per_cm2": {"Ac": 1.81, "Ce": 5.44}, "method": "Learned potentials made this structure. NEP89 quenched the two films, and PET-MAD relaxed them, and then, with every mass set to 25 u, melted the middle of the stack at 5000 K, held it at 3200 K for 4.5 ps, cooled it to 1400 K in 9 ps and then to 100 K, and relaxed it. r²SCAN at 500 eV (PAW, Γ point, dipole correction) then relaxed it for up to 12 steps, towards 0.12 eV/Å. Atoms tagged 0 stayed where the potentials put them, and those tagged 2 moved as one body. The undoped stacks' and crystalline oxides' values were calculated beforehand in the DFT code, with the same PAW files. A threshold shift is the vacuum step of a blank, which is the same stack with a layer of HfO₂, less this stack's.", "check_against_measurements": "This method missed its check: for six elements, differences between mean shifts were 0.32 V off, where 0.25 was allowed and predicting no change gives 0.44. That supports a large change's direction, and not its size. The other quantities are unchecked. No measured shift was compared for Ac. No measured shift was compared for Ce.", "limits": "There is no silicon channel, gate metal or fixed charge, and the layer was put at the interface by hand. The potentials have no explicit long-range electrostatics. PET-MAD's energies favour large dipoles more than r²SCAN's do, so it probably exaggerates differences between layers. The slab's free faces can set its gap. The melt's height is fixed by an assumed volume for each oxide, which the added thickness mostly repeats.", "note": "This is one small glass. Its step scatters from glass to glass by 0.6 to 1.2 V, depending on the layer, so only the mean of many is a prediction. A state's shares are as the DFT code divides it among the atoms, and another division would give other shares.", "zero_of_the_shifts": "The blank only adds HfO₂ to HfO₂, which should shift nothing, yet its vacuum step lies 0.26 ± 0.05 V from that of the stack with no layer, for an unknown cause. So the zero of these shifts is unsure by about that much, and those from the blank were mostly more negative than the measured ones.", "threshold_shift_of_all_cells_V": {"mean": -0.595, "standard_error": 0.069, "cells": 121, "mean_from_the_stack_with_no_layer": -0.328}, "r2SCAN": {"vacuum_step_hafnia_less_silica_eV": -1.515, "slab_gap_eV": 1.275, "highest_filled_state_shares": {"O": 0.94, "Si": 0.04, "Hf": 0.0, "Ce": 0.0, "Ac": 0.02}, "lowest_empty_state_shares": {"O": 0.04, "Si": 0.0, "Hf": 0.0, "Ce": 0.96, "Ac": 0.0}, "threshold_shift_V": 0.145, "largest_force_left_eV_per_angstrom": 0.061, "dopants": {"Ac": {"effective_coordination_number": 5.07, "oxygen_bond_angstrom": 2.518, "share_of_its_oxygens_on_Si": 0.36, "share_of_its_oxygens_on_Hf": 0.73}, "Ce": {"effective_coordination_number": 5.04, "oxygen_bond_angstrom": 2.245, "share_of_its_oxygens_on_Si": 0.2, "share_of_its_oxygens_on_Hf": 0.9}}, "Si_O_Si_bridges": 42, "oxygens_on_one_Si": 12, "O_O_bonds": 0}, "structure_from_the_learned_potentials": {"cell_angstrom": [10.5, 10.5, 30.0], "elements": "O O Si O O O O Si Si O O Si O O O Si O O Si Si Si O O Si O O O Si O O Si Si O O O O O Si Si O O O Si Si O O Si O O Si O O O O O O O O O Si O Si Si O O O O Si Si O O Si Hf O O O Hf Hf O O O Hf O Hf O Hf Hf O O Hf Hf O O O O Hf O O O O Hf Hf O Hf Hf O O O O O O O O O Hf Hf Hf Hf O O O O O Hf O O Hf O O O O Hf O O O Hf Hf O O O Hf O O O Ce Ac O O Ce Ce O O O O O O O Ac O O Ce Ce O O O Ce O", "tags": "10001011101011000110110111110011001110110101000100010101111001010000100011221212111121222222212221121212211211221112122212211111111212221122122111111111111111111111111", "positions_angstrom": [[9.981, 3.65, 10.435], [0.514, 7.755, 8.214], [7.578, 5.099, 6.252], [5.448, 2.96, 7.606], [7.276, 2.329, 9.828], [6.96, 9.418, 6.035], [0.127, 7.656, 13.842], [9.094, 5.01, 10.8], [2.583, 0.613, 9.599], [1.35, 4.02, 5.668], [7.227, 0.439, 19.001], [0.034, 3.964, 6.652], [1.324, 1.648, 9.696], [3.951, 9.677, 13.274], [3.249, 5.728, 5.898], [6.077, 6.374, 8.506], [7.47, 6.648, 5.678], [9.725, 6.175, 9.838], [0.672, 2.633, 10.83], [3.808, 7.034, 6.662], [6.423, 3.487, 10.597], [7.535, 4.686, 10.494], [5.039, 7.69, 5.833], [9.089, 0.731, 12.128], [1.917, 3.608, 11.347], [6.11, 3.201, 12.152], [3.081, 0.202, 11.082], [4.86, 6.851, 11.329], [6.71, 7.757, 7.939], [0.316, 5.029, 7.844], [7.859, 0.895, 9.429], [1.386, 6.536, 13.938], [4.504, 6.445, 8.036], [2.979, 3.756, 7.739], [9.192, 5.442, 12.353], [8.716, 7.871, 18.511], [0.704, 3.499, 18.821], [4.164, 3.02, 8.563], [0.213, 2.45, 17.635], [7.709, 2.227, 15.872], [4.05, 3.232, 5.415], [1.833, 5.884, 9.808], [5.555, 2.891, 6.0], [0.361, 9.216, 13.386], [9.461, 0.794, 8.846], [3.743, 1.508, 8.972], [9.966, 0.881, 7.317], [8.127, 0.189, 10.881], [0.534, 10.145, 7.004], [2.902, 4.169, 6.148], [2.411, 9.718, 8.743], [5.884, 6.577, 10.088], [6.595, 4.036, 5.488], [5.75, 7.215, 12.584], [0.008, 2.388, 7.04], [0.001, 1.528, 11.843], [3.803, 8.119, 11.082], [3.878, 5.539, 11.45], [1.566, 5.967, 12.452], [0.559, 6.25, 8.855], [9.084, 4.483, 6.087], [3.13, 9.309, 11.942], [1.488, 8.949, 7.658], [4.952, 3.692, 9.853], [8.576, 0.774, 6.507], [6.12, 1.372, 5.825], [6.996, 5.216, 7.788], [7.029, 0.372, 6.761], [2.314, 5.228, 11.233], [2.605, 8.134, 6.772], [6.599, 0.377, 8.386], [6.583, 7.89, 6.315], [8.018, 4.051, 16.794], [3.532, 2.964, 18.43], [6.461, 5.518, 24.577], [1.542, 0.27, 22.771], [3.204, 1.029, 17.793], [2.653, 9.017, 23.052], [2.824, 5.381, 20.901], [9.319, 3.768, 22.572], [0.128, 1.587, 20.555], [9.891, 4.088, 20.388], [9.7, 1.186, 18.035], [3.722, 3.597, 20.39], [4.019, 2.02, 24.541], [1.723, 0.2, 20.475], [0.067, 0.266, 24.158], [4.072, 0.27, 22.577], [9.268, 2.019, 24.532], [2.656, 2.019, 23.061], [7.903, 5.517, 23.049], [9.266, 5.522, 24.528], [6.463, 9.013, 24.577], [5.401, 2.416, 20.584], [1.21, 2.018, 24.585], [5.318, 0.264, 24.162], [4.07, 3.767, 22.577], [2.615, 8.947, 20.997], [10.479, 9.386, 20.261], [6.788, 3.765, 22.77], [6.759, 2.709, 13.984], [5.316, 7.265, 24.155], [6.491, 5.54, 16.975], [5.317, 3.766, 24.162], [7.905, 2.017, 23.054], [1.185, 7.874, 16.917], [6.48, 3.093, 17.967], [1.539, 3.768, 22.771], [5.473, 8.571, 20.202], [2.57, 5.224, 16.858], [9.317, 7.266, 22.566], [6.789, 0.266, 22.767], [3.938, 7.258, 18.013], [8.627, 3.944, 18.857], [6.873, 0.933, 17.087], [0.064, 3.768, 24.16], [9.037, 5.913, 14.283], [2.653, 5.519, 23.055], [1.209, 5.52, 24.579], [9.321, 0.271, 22.57], [0.716, 10.151, 14.648], [4.067, 7.265, 22.571], [6.462, 2.014, 24.581], [3.394, 8.035, 16.254], [8.024, 2.153, 20.92], [3.782, 0.297, 19.518], [9.044, 0.48, 20.168], [10.492, 5.943, 19.951], [2.878, 9.989, 16.288], [5.313, 8.248, 15.746], [7.917, 7.472, 14.718], [0.064, 7.267, 24.152], [8.031, 9.189, 20.965], [1.536, 7.268, 22.76], [4.019, 9.015, 24.527], [7.903, 9.016, 23.047], [6.835, 3.736, 19.95], [7.648, 9.757, 16.331], [6.787, 7.267, 22.76], [1.211, 9.014, 24.577], [9.413, 7.699, 20.33], [9.268, 9.018, 24.522], [4.018, 5.52, 24.532], [2.61, 2.017, 21.01], [0.634, 5.599, 17.293], [3.561, 1.219, 14.432], [1.555, 9.083, 12.305], [4.954, 3.369, 15.172], [5.639, 0.113, 20.565], [7.293, 7.627, 16.877], [9.464, 9.757, 12.759], [5.775, 0.957, 14.175], [4.914, 0.978, 16.79], [1.483, 1.78, 16.811], [2.706, 7.145, 14.582], [10.028, 3.514, 16.616], [8.225, 1.594, 13.133], [6.455, 9.106, 13.71], [8.043, 5.219, 20.923], [7.81, 4.412, 14.678], [4.627, 4.394, 17.039], [0.443, 9.835, 16.807], [5.189, 4.933, 19.668], [9.06, 5.92, 16.522], [0.539, 5.479, 14.835], [3.93, 7.207, 20.142], [1.583, 10.406, 18.515]]}, "structure_after_r2SCAN": {"cell_angstrom": [10.5, 10.5, 30.0], "elements": "O O Si O O O O Si Si O O Si O O O Si O O Si Si Si O O Si O O O Si O O Si Si O O O O O Si Si O O O Si Si O O Si O O Si O O O O O O O O O Si O Si Si O O O O Si Si O O Si Hf O O O Hf Hf O O O Hf O Hf O Hf Hf O O Hf Hf O O O O Hf O O O O Hf Hf O Hf Hf O O O O O O O O O Hf Hf Hf Hf O O O O O Hf O O Hf O O O O Hf O O O Hf Hf O O O Hf O O O Ce Ac O O Ce Ce O O O O O O O Ac O O Ce Ce O O O Ce O", "tags": "10001011101011000110110111110011001110110101000100010101111001010000100011221212111121222222212221121212211211221112122212211111111212221122122111111111111111111111111", "positions_angstrom": [[9.952, 3.578, 10.322], [0.514, 7.755, 8.214], [7.578, 5.099, 6.252], [5.448, 2.96, 7.606], [7.295, 2.266, 9.862], [6.96, 9.418, 6.035], [0.237, 7.574, 13.92], [9.093, 4.935, 10.739], [2.612, 0.584, 9.613], [1.35, 4.02, 5.668], [7.288, -0.07, 18.957], [0.034, 3.964, 6.652], [1.319, 1.567, 9.701], [3.841, 9.392, 13.261], [3.249, 5.728, 5.898], [6.077, 6.374, 8.506], [7.47, 6.648, 5.678], [9.733, 6.146, 9.846], [0.621, 2.569, 10.778], [3.808, 7.034, 6.662], [6.436, 3.439, 10.586], [7.534, 4.641, 10.44], [5.039, 7.69, 5.833], [9.084, 0.571, 12.091], [1.857, 3.561, 11.279], [6.151, 3.138, 12.14], [3.117, 0.119, 11.089], [4.838, 6.742, 11.303], [6.71, 7.757, 7.939], [0.316, 5.029, 7.844], [7.866, 0.844, 9.427], [1.37, 6.337, 13.912], [4.504, 6.445, 8.036], [2.979, 3.756, 7.739], [9.2, 5.278, 12.314], [8.818, 7.431, 18.464], [0.751, 2.992, 18.739], [4.164, 3.02, 8.563], [0.27, 1.999, 17.513], [7.666, 1.849, 15.791], [4.05, 3.232, 5.415], [1.847, 5.869, 9.769], [5.555, 2.891, 6.0], [0.454, 9.067, 13.265], [9.461, 0.794, 8.846], [3.743, 1.508, 8.972], [9.966, 0.881, 7.317], [8.143, 0.06, 10.832], [0.534, 10.145, 7.004], [2.902, 4.169, 6.148], [2.411, 9.718, 8.743], [5.895, 6.507, 10.087], [6.595, 4.036, 5.488], [5.682, 7.059, 12.598], [0.008, 2.388, 7.04], [-0.073, 1.489, 11.813], [3.831, 8.019, 10.958], [3.845, 5.441, 11.422], [1.507, 5.902, 12.382], [0.559, 6.25, 8.855], [9.084, 4.483, 6.087], [3.122, 9.154, 11.848], [1.488, 8.949, 7.658], [4.963, 3.66, 9.856], [8.576, 0.774, 6.507], [6.12, 1.372, 5.825], [6.996, 5.216, 7.788], [7.029, 0.372, 6.761], [2.282, 5.169, 11.18], [2.605, 8.134, 6.772], [6.599, 0.377, 8.386], [6.583, 7.89, 6.315], [8.031, 3.623, 16.747], [3.591, 2.496, 18.378], [6.521, 4.946, 24.507], [1.602, -0.302, 22.701], [3.279, 0.573, 17.752], [2.713, 8.444, 22.983], [2.855, 4.815, 20.824], [9.378, 3.196, 22.503], [0.171, 1.045, 20.465], [9.956, 3.531, 20.306], [9.775, 0.706, 17.852], [3.776, 3.026, 20.34], [4.078, 1.448, 24.472], [1.786, -0.368, 20.398], [0.126, -0.306, 24.088], [4.132, -0.302, 22.507], [9.327, 1.447, 24.463], [2.716, 1.447, 22.992], [7.963, 4.945, 22.98], [9.326, 4.95, 24.459], [6.522, 8.44, 24.508], [5.457, 1.836, 20.505], [1.27, 1.446, 24.515], [5.377, -0.308, 24.092], [4.129, 3.194, 22.508], [2.718, 8.38, 20.911], [10.551, 8.84, 20.245], [6.848, 3.193, 22.7], [6.682, 2.429, 13.925], [5.376, 6.692, 24.086], [6.546, 5.122, 17.014], [5.376, 3.193, 24.093], [7.964, 1.444, 22.985], [1.239, 7.464, 16.856], [6.516, 2.63, 17.933], [1.599, 3.195, 22.702], [5.527, 8.012, 19.913], [2.448, 4.538, 16.671], [9.376, 6.694, 22.496], [6.849, -0.306, 22.698], [3.836, 6.496, 17.904], [8.685, 3.39, 18.794], [6.918, 0.549, 17.062], [0.124, 3.195, 24.091], [8.998, 5.571, 14.25], [2.713, 4.947, 22.986], [1.268, 4.948, 24.509], [9.38, -0.301, 22.501], [0.942, 10.042, 14.463], [4.127, 6.693, 22.502], [6.521, 1.442, 24.512], [3.427, 7.586, 16.244], [8.069, 1.579, 20.861], [3.841, -0.251, 19.43], [9.106, -0.075, 20.128], [10.527, 5.409, 19.862], [2.894, 9.533, 16.262], [5.34, 7.828, 15.833], [7.931, 7.143, 14.714], [0.124, 6.695, 24.083], [8.057, 8.63, 20.899], [1.595, 6.696, 22.691], [4.079, 8.443, 24.458], [7.963, 8.444, 22.978], [6.894, 3.183, 19.908], [7.646, 9.38, 16.254], [6.847, 6.694, 22.69], [1.27, 8.442, 24.508], [9.478, 7.16, 20.267], [9.328, 8.446, 24.453], [4.077, 4.948, 24.463], [2.672, 1.447, 20.941], [0.635, 5.158, 17.219], [3.358, 0.936, 14.4], [1.524, 8.878, 12.072], [4.942, 3.1, 15.222], [5.704, -0.458, 20.485], [7.331, 7.226, 16.841], [9.534, 9.611, 12.707], [5.613, 0.757, 14.005], [4.979, 0.483, 16.757], [1.565, 1.342, 16.704], [2.763, 6.75, 14.577], [10.067, 3.084, 16.52], [8.166, 1.317, 13.138], [6.44, 8.917, 13.748], [8.098, 4.654, 20.859], [7.796, 4.08, 14.658], [4.612, 4.061, 17.041], [0.543, 9.443, 16.641], [5.247, 4.411, 19.7], [9.077, 5.503, 16.496], [0.506, 5.242, 14.738], [4.023, 6.598, 20.098], [1.591, 9.976, 18.433]]}, "run_times": ["melt and quench of 2 cells with the learned potential PET-MAD, 64 runs (167 atoms): 2,176 to 5,663 s each on 4 vCPUs (AMD EPYC, Intel Xeon).", "r²SCAN relaxation, 126 runs (167 atoms): 623 to 8,731 s each on 16 vCPUs (AMD EPYC, Intel Xeon).", "HSE06 single point, 4 runs (167 atoms): 1,169 to 1,828 s each on 16 vCPUs (AMD EPYC, Intel Xeon).", "r²SCAN relaxation, with no result as it passed its time limit: 21,604 s on 16 vCPUs (Intel Xeon)."]}